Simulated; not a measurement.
{"formula": "Rb3KAu2Bi2", "space_group": "Pm", "property": "electric field gradients and quadrupole couplings", "method": {"name": "r²SCAN+rVV10", "program": "dft", "known_error": "These runs use's own PAW data, which differ from the ground state's."}, "notes": ["Spin–orbit coupling is left out, which can move the gradients at and beside Au and Bi. In our tests it moved some heavy elements' by next to nothing, and Bi's in Bi₂Se₃ by over half."], "caution": "The crystal's structure or ground state is in some doubt; see the notes after the results.", "values": {"sites": {"Rb1": {"Vzz_1e21_V_per_m2": 0.86, "asymmetry": 0.63, "isotope": "87Rb", "quadrupole_coupling_size_MHz": 2.77, "highest_NQR_line_MHz": 1.47}, "Rb2": {"Vzz_1e21_V_per_m2": -1.93, "asymmetry": 0.51, "isotope": "87Rb", "quadrupole_coupling_size_MHz": 6.23, "highest_NQR_line_MHz": 3.24}, "Rb3": {"Vzz_1e21_V_per_m2": -2.21, "asymmetry": 0.56, "isotope": "87Rb", "quadrupole_coupling_size_MHz": 7.13, "highest_NQR_line_MHz": 3.75}, "K": {"Vzz_1e21_V_per_m2": -0.108, "asymmetry": 0.18, "isotope": "39K", "quadrupole_coupling_size_MHz": 0.158, "highest_NQR_line_MHz": 0.079}, "Au": {"Vzz_1e21_V_per_m2": -44.3, "asymmetry": 0.08, "isotope": "197Au", "quadrupole_coupling_size_MHz": 586, "highest_NQR_line_MHz": 293}, "Bi1": {"Vzz_1e21_V_per_m2": -39.2, "asymmetry": 0.02, "Vzz_axis": "at 88° to its shortest bond (to Au)", "isotope": "209Bi", "quadrupole_coupling_size_MHz": 400, "highest_NQR_line_MHz": 66.6}, "Bi2": {"Vzz_1e21_V_per_m2": -32.5, "asymmetry": 0.38, "Vzz_axis": "at 88° to its shortest bond (to Au)", "isotope": "209Bi", "quadrupole_coupling_size_MHz": 331, "highest_NQR_line_MHz": 54.6}}}, "structure": {"cell": {"a": 6.551, "b": 6.85, "c": 6.991, "beta": 108.44}, "sites": [["Rb", "1a", 0, 0, 0], ["Rb", "1a", 0.35, 0, 0.677], ["Rb", "1b", 0.3386, 0.5, 0.3894], ["K", "1b", 0.6854, 0.5, 0.0649], ["Au", "2c", 0.8477, 0.2532, 0.5257], ["Bi", "1a", 0.5857, 0, 0.2544], ["Bi", "1b", 0.1013, 0.5, 0.8122]], "relaxed_in": "r²SCAN+rVV10", "starting_structure": "a calculated one from the Open Quantum Materials Database"}, "ground_state": {"method": "r²SCAN+rVV10", "program": "dft", "energy_above_hull_meV_per_atom": 2, "magnetic_order": "none"}, "notes_on_the_results": {"notes": ["The gradients are for atoms at rest. Vzz is the tensor's principal value of largest size. A coupling is the size of eQVzz/h, for the isotope's tabulated quadrupole moment Q (Stone, IAEA, INDC(NDS)-0833, 2021, and for Bi arXiv:2503.19488). A site's number counts its element's sites in the structure's order.", "By Löwdin's projections in the DFT code, Bi1's p orbital along the axis of Vzz holds 1.62 electrons, and the two across it 1.35 each on average; Bi2's p orbital along the axis of Vzz holds 1.61 electrons, and the two across it 1.36 each on average. These counts move charge from anions to cations, so they compare only between sites with like neighbours, and to about 0.03 electron. In our tests such counts followed large changes of a gradient, but not always those of about 10%.", "The gradient at Au is less sure than the known error says. Those of linear gold(I) were 11 to 38% too small, and those of square-planar gold(III) up to 1.9 mm/s off, most of all where the measured one is near zero.", "The remaining notes are on the crystal's structure and ground state.", "Spin–orbit coupling narrows the gap in r²SCAN+rVV10 little, if at all. In our tests on such compounds of Pb, Bi or Po, that gap was typically 20 to 30% narrower than HSE06's, which may itself be too wide.", "We don't give the band gap with spin–orbit coupling, which is in doubt."]}, "run_times": {"this_property": ["r²SCAN+rVV10 single point with electric field gradients (8 atoms, 150 k-points): 87 s on 4 vCPUs (Intel Xeon).", "r²SCAN+rVV10 single point (8 atoms, 150 k-points): 1.8 min on 4 vCPUs (Intel Xeon).", "Together these used 13 vCPU-minutes."]}}